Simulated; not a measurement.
{"conductor": "RuAl (CsCl type)", "space_group": "Pm-3m (221)", "shape": "a free-standing (111) film with both faces ending in Al", "atoms_in_the_bare_cut's_repeat": "Al7Ru6", "cover_on_the_upper_face": "O", "nominal_thickness_nm_at_r²SCAN's_lattice": 1.12, "series": ["The (111) films of RuAl (CsCl type) with both faces ending in Al, with O on the upper face", "Covers on the 1.12 nm (111) film of RuAl (CsCl type) with both faces ending in Al"], "about": "The ballistic conductance counts the channels that are open along the current, with the atoms at rest. It's the most that this perfect periodic structure could pass, with ideal contacts, and isn't a resistivity: a real line conducts far less once it's longer than a mean free path, and roughness can scatter its surface's states most.", "method": "Plane-wave PAW DFT in VASP, in r²SCAN, PBEsol and RPBE, at 450 eV, with the datasets O, Al and Ru_pv, about 13 Å of vacuum and no dipole correction. The structure is r²SCAN's, and in PBEsol and RPBE it's scaled evenly to that method's own bulk volume, without being relaxed again. The self-consistent run, which gives the work function, has a Gaussian smearing of 0.06 eV, and k-points that span 60 Å or more. In its fixed potential we took the bands and their slopes at 925 k-points in r²SCAN, on a mesh that is 2 times as fine near the Fermi level. Our own script then continued each level linearly across its cell of that mesh, found the chemical potential at 300 K, and averaged the number of open channels over the electrons' energies. The bulk's values are calculated likewise, along the same direction. The nominal thickness is that of a layer that holds the conductor's atoms at the bulk's mean volume for an atom. The adsorption energy is over the bare film and half of a molecule of O2, at 0 K and with no zero-point energy, so a negative one binds. 1 fΩ m² is 10⁻¹⁵ Ω m², and one quantum is 77.5 µS.", "structure_found_by": "It's a flat cut through the crystal. It keeps r²SCAN's bulk lattice along its plane, in the shortest repeat. PBEsol relaxed all its atoms, both as cut and from a shaken start with no symmetry. The shaken one ended no lower, to within 6 meV, so r²SCAN then relaxed the other. Longer repeats and other packings weren't searched, so it needn't be the lowest form, and a real film might reconstruct or break up. One O atom in each repeat was then set on the upper face at 6 places in turn, and the whole film was shaken and relaxed in PBEsol. Those ended up to 0.14 eV apart, and r²SCAN relaxed the lowest, in any symmetry that it nearly had and that cost it no energy. It did the same for the next that was over 0.02 eV higher, and this is the lower of the two. Other coverages, other orders and starts beneath the face weren't tried. The cover has one atom in each repeat of the bare film, or 6.5 per nm². It's perfectly ordered, so it changes the bands but scatters nothing. Its atoms lie 4.2 Å apart, in rows that are 3.7 Å apart and run at 0° to [10-1] and 90° to [1-21]. r²SCAN's relaxation has 0.1 eV of smearing, and k-points that span 40 Å or more. With those it also tried a start with parallel moments and one with mixed signs. No moment of 0.1 μB stayed that lowers the cell by 3 meV, so the final runs start with no spin.", "tests": "Our sums gave free electrons' exact conductance within 1% in one, two and three dimensions, but they can miscount at a node or a small gap, usually upwards, unless the mesh there is very fine. Several metals' bulk conductances are within about 1% of those that a second code, our DFT code, gave by another method, and CoSi's and CuAl2's within 3%. A finer mesh moved most tested bulks' by at most about 1%. In seven films, of Cu, Ru, Mo, NiAl, MoP, CoSi and NbAs, a cutoff of 600 eV, 5 Å more vacuum, denser k-points or a finer mesh for the bands moved r²SCAN's conductance by at most 1.1%, its excess energy by 0.4% and its work function by 0.03 eV (0.7%). ", "lab_check": "The conductance hasn't been checked against measurements. The work functions missed our check, on 24 clean faces of ten elements, in films of 1.5 nm or more, against Derry, Kern and Worth's recommended values (as arXiv:1902.07811 quotes them). On average r²SCAN's were 0.28 eV (5.9%) off, PBEsol's 0.20 eV (4.2%) and RPBE's 0.41 eV (8.7%), mostly too low, where our mark was 5%. Their changes between faces were 38 to 43% off, against a mark of 35%, though about 89% had the right sign.", "results": {"r²SCAN": {"ballistic_conductance_along": {"[10-1]": {"in_quanta_of_2e2_over_h_per_nm_of_width": 11.0, "per_area_of_the_cross_section_per_fOhm_m2": 0.759, "the_bulk's_per_fOhm_m2": 1.36, "over_the_bulk's": 0.557, "over_the_bare_film's": 1.06, "quanta_with_the_chemical_potential_shifted_by_eV": {"-0.2": 12.1, "-0.1": 11.8, "+0.1": 9.95, "+0.2": 9.34}, "conductivity_over_the_bulk's_if_all_states_had_one_lifetime": 0.302}, "[1-21]": {"in_quanta_of_2e2_over_h_per_nm_of_width": 7.98, "per_area_of_the_cross_section_per_fOhm_m2": 0.552, "the_bulk's_per_fOhm_m2": 1.37, "over_the_bulk's": 0.404, "over_the_bare_film's": 0.787, "quanta_with_the_chemical_potential_shifted_by_eV": {"-0.2": 9.9, "-0.1": 9.37, "+0.1": 6.18, "+0.2": 6.14}, "conductivity_over_the_bulk's_if_all_states_had_one_lifetime": 0.152}}, "density_of_states_at_the_chemical_potential_per_eV_and_atom_of_the_conductor": 0.847, "the_bulk's_density_of_states": 0.773, "mean_of_the_two_faces'_work_functions_eV": 5.16, "adsorption_energy_eV_per_atom": -2.76}, "PBEsol": {"lengths_scaled_by": 0.9978, "ballistic_conductance_along": {"[10-1]": {"in_quanta_of_2e2_over_h_per_nm_of_width": 11.1, "per_area_of_the_cross_section_per_fOhm_m2": 0.77, "the_bulk's_per_fOhm_m2": 1.37, "over_the_bulk's": 0.562, "over_the_bare_film's": 1.07, "quanta_with_the_chemical_potential_shifted_by_eV": {"-0.2": 12.1, "-0.1": 11.5, "+0.1": 10.0, "+0.2": 8.82}, "conductivity_over_the_bulk's_if_all_states_had_one_lifetime": 0.302}, "[1-21]": {"in_quanta_of_2e2_over_h_per_nm_of_width": 7.98, "per_area_of_the_cross_section_per_fOhm_m2": 0.554, "the_bulk's_per_fOhm_m2": 1.37, "over_the_bulk's": 0.403, "over_the_bare_film's": 0.782, "quanta_with_the_chemical_potential_shifted_by_eV": {"-0.2": 9.71, "-0.1": 8.88, "+0.1": 6.59, "+0.2": 6.25}, "conductivity_over_the_bulk's_if_all_states_had_one_lifetime": 0.147}}, "density_of_states_at_the_chemical_potential_per_eV_and_atom_of_the_conductor": 0.893, "the_bulk's_density_of_states": 0.794, "mean_of_the_two_faces'_work_functions_eV": 5.13, "adsorption_energy_eV_per_atom": -2.73}, "RPBE": {"lengths_scaled_by": 1.0125, "ballistic_conductance_along": {"[10-1]": {"in_quanta_of_2e2_over_h_per_nm_of_width": 10.9, "per_area_of_the_cross_section_per_fOhm_m2": 0.742, "the_bulk's_per_fOhm_m2": 1.33, "over_the_bulk's": 0.559, "over_the_bare_film's": 1.06, "quanta_with_the_chemical_potential_shifted_by_eV": {"-0.2": 12.0, "-0.1": 11.4, "+0.1": 9.73, "+0.2": 8.57}, "conductivity_over_the_bulk's_if_all_states_had_one_lifetime": 0.301}, "[1-21]": {"in_quanta_of_2e2_over_h_per_nm_of_width": 7.83, "per_area_of_the_cross_section_per_fOhm_m2": 0.535, "the_bulk's_per_fOhm_m2": 1.33, "over_the_bulk's": 0.402, "over_the_bare_film's": 0.778, "quanta_with_the_chemical_potential_shifted_by_eV": {"-0.2": 9.73, "-0.1": 8.95, "+0.1": 6.28, "+0.2": 6.13}, "conductivity_over_the_bulk's_if_all_states_had_one_lifetime": 0.147}}, "density_of_states_at_the_chemical_potential_per_eV_and_atom_of_the_conductor": 0.942, "the_bulk's_density_of_states": 0.855, "mean_of_the_two_faces'_work_functions_eV": 4.99, "adsorption_energy_eV_per_atom": -2.41}}, "agreement_on_the_conductance_per_area": {"[10-1]": {"range_across_methods_as_percent_of_their_mean": 4, "it_is": "below the bulk's in every method"}, "[1-21]": {"range_across_methods_as_percent_of_their_mean": 3, "it_is": "below the bulk's in every method"}}, "inside_the_film": {"about": "In r²SCAN. The shares of the conductance along [10-1] weigh each state by its projections on the atoms' spheres, which favour d orbitals.", "layers": 13, "spacings_of_the_top_layers_in_the_bulk_and_here_A": [[0.861, 0.7], [0.861, 1.029], [0.861, 0.756]], "the_cover": {"atoms_per_nm2": 6.5, "height_over_the_conductor's_highest_atom_A": 0.92, "bonds_within_1.25_times_its_shortest_A": {"Al": [1.73], "Ru": [1.95]}, "percent_of_the_conductance": 5.3}, "percent_of_the_conductance_by_layer_from_the_top": [["Al", 1.1], ["Ru", 17.2], ["Al", 0.7], ["Ru", 12.9], ["Al", 0.2], ["Ru", 13.2], ["Al", 0.3], ["Ru", 15.5], ["Al", 0.4], ["Ru", 15.1], ["Al", 0.5], ["Ru", 16.0], ["Al", 1.6]]}, "structure_in_r²SCAN": {"repeat_A": [[4.2186, 0.0, 0.0], [2.1093, 3.6534, 0.0]], "currents'_directions": {"[10-1]": [1.0, 0.0, 0.0], "[1-21]": [0.0, -1.0, 0.0]}, "atoms_A": [["Al", 0.051, 0.008, 7.636], ["Ru", 2.16, 1.228, 8.288], ["Al", 4.27, 2.446, 9.212], ["Ru", 0.051, 0.014, 10.081], ["Al", 2.16, 1.231, 10.91], ["Ru", 4.27, 2.455, 11.761], ["Al", 0.051, 0.015, 12.658], ["Ru", 2.16, 1.224, 13.504], ["Al", 4.27, 2.451, 14.349], ["Ru", 0.051, 0.016, 15.26], ["Al", 2.16, 1.193, 16.016], ["Ru", 4.27, 2.398, 17.045], ["Al", 0.051, -0.16, 17.745], ["O", 0.051, 1.308, 18.662]]}, "run_times": ["r²SCAN relaxation of a bulk crystal, in VASP, 3 runs (1 to 2 atoms): 12 to 28 s each on 16 vCPUs (AMD EPYC).", "r²SCAN bands of a bulk crystal, in VASP (2 atoms): 431 s on 16 vCPUs (Intel Xeon).", "PBEsol relaxation of a bulk crystal, in VASP, 4 runs (1 to 2 atoms): 6 to 12 s each on 16 vCPUs (AMD EPYC, Intel Xeon).", "PBEsol bands of a bulk crystal, in VASP (2 atoms): 132 s on 16 vCPUs (Intel Xeon).", "RPBE relaxation of a bulk crystal, in VASP, 4 runs (1 to 2 atoms): 6 to 16 s each on 16 vCPUs (AMD EPYC).", "RPBE bands of a bulk crystal, in VASP (2 atoms): 176 s on 16 vCPUs (Intel Xeon).", "PBEsol relaxation of a film, in VASP, 10 runs (13 to 14 atoms): 79 to 2,270 s each on 16 vCPUs (AMD EPYC, Intel Xeon).", "r²SCAN relaxation of a film, in VASP, 3 runs (13 to 14 atoms): 312 to 2,301 s each on 16 vCPUs (AMD EPYC, Intel Xeon).", "r²SCAN single point of a film, in VASP, 7 runs (13 to 14 atoms): 347 to 1,973 s each on 16 vCPUs (AMD EPYC, Intel Xeon).", "r²SCAN bands of a film, in VASP, 2 runs (13 to 14 atoms): 5,372 to 12,349 s each on 16 vCPUs (AMD EPYC, Intel Xeon).", "r²SCAN single point of a bulk crystal, in VASP, 2 runs (1 to 2 atoms): 20 to 91 s each on 16 vCPUs (AMD EPYC).", "PBEsol bands of a film, in VASP, 2 runs (13 to 14 atoms): 1,434 to 3,269 s each on 16 vCPUs (AMD EPYC).", "PBEsol single point of a bulk crystal, in VASP, 2 runs (1 to 2 atoms): 5 to 25 s each on 16 vCPUs (AMD EPYC, Intel Xeon).", "RPBE bands of a film, in VASP, 2 runs (13 to 14 atoms): 1,732 to 3,830 s each on 16 vCPUs (Intel Xeon).", "RPBE single point of a bulk crystal, in VASP, 2 runs (1 to 2 atoms): 37 to 47 s each on 16 vCPUs (AMD EPYC).", "r²SCAN relaxation of a molecule, in VASP, 2 runs (2 atoms): 24 to 63 s each on 16 vCPUs (AMD EPYC).", "r²SCAN single point of a molecule, in VASP (2 atoms): 34 s on 16 vCPUs (AMD EPYC).", "PBEsol single point of a film, in VASP (13 atoms): 122 s on 16 vCPUs (Intel Xeon).", "PBEsol relaxation of a molecule, in VASP, 2 runs (2 atoms): 14 to 30 s each on 16 vCPUs (AMD EPYC).", "PBEsol single point of a molecule, in VASP (2 atoms): 14 s on 16 vCPUs (AMD EPYC).", "RPBE single point of a film, in VASP (13 atoms): 140 s on 16 vCPUs (AMD EPYC).", "RPBE relaxation of a molecule, in VASP, 2 runs (2 atoms): 17 to 28 s each on 16 vCPUs (AMD EPYC).", "RPBE single point of a molecule, in VASP (2 atoms): 13 s on 16 vCPUs (AMD EPYC)."]}